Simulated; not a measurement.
{"formula": "AgTeSe", "space_group": "P1", "property": "orbital make-up of the electronic states", "method": {"name": "r²SCAN+rVV10, with Löwdin's projections of the states", "program": "our DFT code", "known_error": "In our tests on 61 crystals, our DFT code and VASP agreed within 0.05 eV on a centre and 1 point on a share nine times in ten, but another choice of orbitals often changes a share by 10 to 60% of itself, and typically moves a centre by 0.1 eV, or by 0.3 for an early metal's d and 0.7 for a metal's p."}, "notes": ["Our DFT code projects the states on free atoms' orbitals, made orthogonal by Löwdin's method, and our own script averages over energy, so counts and shares are approximate.", "A shell's centre is the mean energy of the middle 80% of its filled states, over all its element's atoms, and its marks are the means around their 10% and 90% points. Its count includes its share of the bonds, so a formally empty shell has one too.", "Energies are from the valence-band top, and states are counted down to −12 eV, or −17 for Te 5s, Te 5p and Se 4p. A shell may have gaps between its marks, so its centre is a mean and needn't be a level. Weight in a distant band can pull a mark far out, and the centre too.", "The shares of the highest filled and the lowest empty state are means over any states that are degenerate with them. Those within 0.3 eV can differ, since a flatter band nearby can outweigh that state.", "The rest of the states lies in shells that aren't named, such as most elements' outer s, or in no orbital, as between the atoms. Most metals' empty p shells aren't projected on, so their neighbours' counts and shares take in part of that weight.", "These states are calculated without spin–orbit coupling, which would split Se 4p and Te 5p.", "The remaining notes are on the crystal's structure and ground state.", "r²SCAN+rVV10 puts Cu's and Ag's filled d levels too high, so such a compound's gap is typically 0.6 to 1.1 eV too narrow, and can close."], "caution": "The crystal's structure or ground state is in some doubt; see the notes after the results.", "structure": {"cell": {"a": 6.091, "b": 5.914, "c": 6.514, "alpha": 105.29, "beta": 100.85, "gamma": 120.59}, "sites": [["Ag", "1a", 0, 0, 0], ["Ag", "1a", 0.4094, 0.6968, 0.2391], ["Te", "1a", 0.6636, 0.137, 0.8215], ["Te", "1a", 0.934, 0.4844, 0.3109], ["Se", "1a", 0.2255, 0.7601, 0.8561], ["Se", "1a", 0.9228, 0.924, 0.3716]], "relaxed_in": "r²SCAN+rVV10", "starting_structure": "a calculated one from the Alexandria database"}, "values": {"filled_shells": {"Ag 4d": {"electrons_per_atom": 9.8, "centre_eV": -3.82, "lower_mark_eV": -4.8, "upper_mark_eV": -2.4}, "Te 5s": {"electrons_per_atom": 1.9, "centre_eV": -11.44, "lower_mark_eV": -14.1, "upper_mark_eV": -6.6}, "Te 5p": {"electrons_per_atom": 3.9, "centre_eV": -3.3, "lower_mark_eV": -6.8, "upper_mark_eV": -0.7}, "Se 4p": {"electrons_per_atom": 4.6, "centre_eV": -2.8, "lower_mark_eV": -5.5, "upper_mark_eV": -0.6}}, "shares_within_0.3_eV_of_the_valence_band_top_percent": {"Se 4p": 50, "Te 5p": 30, "Ag 4d": 14, "Te 5s": 1, "the rest": 5}, "shares_within_0.3_eV_of_the_conduction_band_bottom_percent": {"Te 5p": 48, "Se 4p": 34, "Te 5s": 4, "Ag 4d": 3, "the rest": 11}, "shares_of_the_highest_filled_state_percent": {"Se 4p": 54, "Te 5p": 30, "Ag 4d": 11, "Te 5s": 3, "the rest": 2}, "shares_of_the_lowest_empty_state_percent": {"Te 5p": 47, "Se 4p": 34, "Te 5s": 5, "Ag 4d": 3, "the rest": 12}}, "ground_state": {"method": "r²SCAN+rVV10", "program": "our DFT code", "energy_above_hull_meV_per_atom": 110, "magnetic_order": "none"}, "notes_on_the_results": {"notes": ["The remaining notes are on the crystal's structure and ground state.", "The crystal's relaxation moved far from the starting structure.", "Another structure of this formula, one from Alexandria in space group R3m, lies 62 meV per atom below the crystal."]}, "run_times": {"this_property": ["Our DFT code, r²SCAN+rVV10 single point with density of states (6 atoms, 180 k-points, 1,320-point k-mesh for the density of states): 1.9 min on 16 vCPUs (Intel Xeon)."]}}